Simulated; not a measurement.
{"reaction": "BiH2Br → BiH2 + Br", "what": "Loss of Br from bromodihydridobismuth as a radical, in the gas", "about": "Each species is calculated as one uncharged molecule in vacuum, in its lowest form found, whatever its form in a real solid, liquid or vapour. Molecules are chosen to fill series, and some have never been made.", "series": ["Loss of Br from MH2Br as a radical, in the gas", "Loss of X from BiH2X as a radical, in the gas", "Loss of Br from BiBrZ2 as a radical, in the gas"], "method": {"program": "The DFT code, in Gaussian basis sets, with all electrons and scalar relativity (X2C).", "structures": "Shapes, conformers and spins were searched with the learned potential OrbMol-v2. The lowest few of each spin were then relaxed in PBE0-D3(BJ), which also gave the harmonic vibrations. That used x2c-TZVPPall on C and H, and the energies' basis on other atoms.", "energies": "Single points on those structures, each with a search for lower electronic states, in x2c-TZVPPall (quadruple zeta from K on) with added diffuse functions, and with no counterpoise correction. Open shells are unrestricted, and so is a singlet where that lowers it. Each species has the spin that is lowest in ωB97M-V, which is the main method. ωB97M(2) is a double hybrid.", "CCSD(T)": "On restricted Hartree–Fock orbitals, in x2c-TZVPPall, plus MP2's change on going to x2c-QZVPPall with added diffuse functions. Hf to Hg instead have cc-pwCVTZ-PP and cc-pwCVQZ-PP, with core potentials. The valence is correlated, with any shells just under it, and the rest is frozen. It isn't extrapolated to a complete basis.", "thermal_terms": "An ideal gas at 1 bar, of rigid rotors with PBE0-D3(BJ)'s unscaled harmonic vibrations. The entropy of modes under about 100 cm⁻¹ is damped by Grimme's formula. Only one conformer counts, so entropies and free energies of floppy molecules are rough. All the methods share these terms, and the spin–orbit shift.", "charges_and_bond_orders": "Intrinsic charges and spin populations come from the DFT code's own form of intrinsic atomic orbitals, and bond orders are Wiberg–Mayer indices in similar orbitals.", "spin_orbit_coupling": "Its shift is that of self-consistent two-component PBE0, in a triple-zeta basis with spin–orbit core potentials on heavy atoms. A light degenerate radical has its first-order lowering instead, and a free F, Cl or Br atom has its hydride's shift plus that lowering (an atom's from the DFT code's built-in PBE atom)."}, "check_against_measurements": "This reaction counts as unchecked, as the check had too few cases like it. On 36 measured main-group bond enthalpies (nearly all to H, halogens or alkyls, and none of them to Ga or In), ωB97M-V is off by a mean of 10 kJ/mol (3.1%), and passes the marks that were set beforehand.", "check_of_the_search": "Of 139 random reactions that were searched again, with 2.5 times the effort and other random starts, 0 of 263 species and 2 of 32 saddles came out over 4 kJ/mol lower. The largest fall in a barrier was 41 kJ/mol (13%). The reaction enthalpies moved by a mean of 0.1 kJ/mol (0.04%). That leaves out 1 whose repeat hadn't ended.", "products_less_reactants": {"enthalpy_at_298_K_kJ_per_mol": {"ωB97M-V": 239.0, "PBE0-D3(BJ)": 252.9, "r²SCAN-D4": 252.3, "ωB97M(2)": 248.7, "CCSD(T)": 244.6}, "agreement": "The 5 values agree on its sign. They span 14 kJ/mol, or 6% of ωB97M-V's.", "its_parts_kJ_per_mol": {"ωB97M-V electronic energy": 265.9, "spin–orbit shift": -22.9, "PBE0-D3(BJ) zero-point energy": -7.8, "heating to 298 K": 3.8}, "PBE0-D3(BJ)_entropy_at_298_K_J_per_mol_K": 118, "ωB97M-V_Gibbs_energy_at_1_bar_kJ_per_mol": {"298 K": 204, "500 K": 180, "700 K": 156}, "D3(BJ)_dispersion's_part_of_PBE0's_value_kJ_per_mol": 5.0}, "the_broken_bond_in_PBE0-D3(BJ)": {"ligand": "Br", "distances_Å": {"Bi–Br": 2.599}, "bond_order": 0.89, "relaxed_force_constant_N_per_m": 166, "ligand's_intrinsic_charge_e": -0.35, "ligand's_Bader_charge_e": -0.48, "electronic_energy_to_part_the_unrelaxed_fragments_kJ_per_mol": 279, "their_relaxation_afterwards_kJ_per_mol": {"the rest": 0, "the ligand": 0}}, "ceilings_on_the_rate": {"method": "A rough ceiling, as no path was searched: the equilibrium constant, times the rate at which the two products would rejoin if every collision of hard spheres 5 Å across did so, and at most kT/h. A barrier to rejoining, a change of spin or the need to line up makes the real rate lower, perhaps by powers of ten. It's the forward rate alone, in the high-pressure limit, so a small molecule at a reactor's pressure can be far slower, and a surface far faster. The rates aren't checked against measurements, and an error of 10 kJ/mol changes one 8-fold at 300 °C. The methods share their entropies, whose error can be tenfold too, and isn't in the spread.", "200 °C": {"log10_of_the_rate_per_s": {"ωB97M-V": -10.5, "PBE0-D3(BJ)": -12.0, "r²SCAN-D4": -12.0, "ωB97M(2)": -11.6, "CCSD(T)": -11.1}, "spread_across_methods_in_powers_of_ten": 1.5, "in_ωB97M-V": {"set_by": "the products' parting", "ΔH_kJ_per_mol": 239, "log10_of_the_prefactor_of_exp(−ΔH/RT)_per_s": 15.9}}, "300 °C": {"log10_of_the_rate_per_s": {"ωB97M-V": -5.9, "PBE0-D3(BJ)": -7.2, "r²SCAN-D4": -7.1, "ωB97M(2)": -6.8, "CCSD(T)": -6.4}, "spread_across_methods_in_powers_of_ten": 1.3, "in_ωB97M-V": {"set_by": "the products' parting", "ΔH_kJ_per_mol": 239, "log10_of_the_prefactor_of_exp(−ΔH/RT)_per_s": 15.9}}, "400 °C": {"log10_of_the_rate_per_s": {"ωB97M-V": -2.7, "PBE0-D3(BJ)": -3.8, "r²SCAN-D4": -3.8, "ωB97M(2)": -3.5, "CCSD(T)": -3.2}, "spread_across_methods_in_powers_of_ten": 1.1, "in_ωB97M-V": {"set_by": "the products' parting", "ΔH_kJ_per_mol": 239, "log10_of_the_prefactor_of_exp(−ΔH/RT)_per_s": 15.8}}}, "species": [{"species": "BiH2Br", "name": "bromodihydridobismuth", "formula": "H2BiBr", "spin": "singlet", "starts_relaxed": {"by the learned potential": 16, "by DFT, until clearly higher": 3}, "in_PBE0-D3(BJ)": {"bonds_to_the_centre": [{"ligand": "H", "count": 2, "distances_Å": {"Bi–H": 1.79}, "bond_order": 0.97, "relaxed_force_constant_N_per_m": 196, "ligand's_intrinsic_charge_e": -0.1}, {"ligand": "Br", "count": 1, "distances_Å": {"Bi–Br": 2.599}, "bond_order": 0.89, "relaxed_force_constant_N_per_m": 166, "ligand's_intrinsic_charge_e": -0.35}], "angles_degrees": {"Br–Bi–H": [94], "H–Bi–H": [90]}, "centre's_charge_e": {"intrinsic": 0.55, "Bader": 1.03}, "dipole_moment_D": 3.07, "highest_filled_level_eV": -7.59, "orbital_gap_eV": 5.53, "zero_point_energy_kJ_per_mol": 34.3, "entropy_at_298_K_J_per_mol_K": 299, "strongest_harmonic_infrared_bands_[cm⁻¹,km/mol]": [[221, 17], [540, 1], [552, 33], [771, 19], [1825, 403]], "atoms_Å": "Bi 0.000 0.000 0.000; H -0.862 1.298 0.881; H 0.220 1.106 -1.390; Br 2.307 0.578 1.049"}}, {"species": "BiH2", "name": "bismuth dihydride", "formula": "H2Bi", "spin": "doublet", "⟨S²⟩_in_ωB97M-V": 0.753, "starts_relaxed": {"by the learned potential": 8, "by DFT, until clearly higher": 3}, "in_PBE0-D3(BJ)": {"bonds_to_the_centre": [{"ligand": "H", "count": 2, "distances_Å": {"Bi–H": 1.788}, "bond_order": 0.99, "relaxed_force_constant_N_per_m": 197, "ligand's_intrinsic_charge_e": -0.09}], "angles_degrees": {"H–Bi–H": [90]}, "centre's_charge_e": {"intrinsic": 0.19, "Bader": 0.57}, "centre's_intrinsic_spin_population": 1.06, "dipole_moment_D": 0.89, "highest_filled_level_eV": -6.08, "orbital_gap_eV": 3.09, "zero_point_energy_kJ_per_mol": 26.5, "entropy_at_298_K_J_per_mol_K": 243, "strongest_harmonic_infrared_bands_[cm⁻¹,km/mol]": [[773, 23], [1827, 461]], "atoms_Å": "Bi 0.000 0.000 0.000; H -1.733 -0.134 -0.418; H 0.311 -1.560 -0.816"}}, {"species": "Br", "name": "bromine atom", "formula": "Br", "smiles": "[Br]", "spin": "doublet", "⟨S²⟩_in_ωB97M-V": 0.752}], "run_times": ["search over shapes, conformers and spins, with the learned potential OrbMol-v2, 2 runs (3 to 4 atoms): 12 to 16 s each on 4 vCPUs (AMD EPYC).", "PBE0-D3(BJ) relaxations and vibrations, in the DFT code, 3 runs (1 to 4 atoms): 7 to 198 s each on 4 vCPUs (AMD EPYC, Intel Xeon).", "single points in four functionals, with PBE0's charges and bond orders, in the DFT code, 3 runs (1 to 4 atoms): 12 to 70 s each on 4 vCPUs (AMD EPYC, Intel Xeon).", "PBE0 single points without and with spin–orbit coupling, in the DFT code, 3 runs (2 to 4 atoms): 3 to 5 s each on 4 vCPUs (AMD EPYC).", "CCSD(T) in a triple-zeta basis, and MP2 in a quadruple-zeta one, in the DFT code (4 atoms): 21 s on 8 vCPUs (AMD EPYC).", "CCSD(T) in a triple-zeta basis, and MP2 in a quadruple-zeta one, in the DFT code, 2 runs (1 to 3 atoms): 4 to 8 s each on 4 vCPUs (AMD EPYC).", "PBE0-D3(BJ) single points of the two unrelaxed fragments, in the DFT code (3 atoms): 7 s on 4 vCPUs (AMD EPYC)."]}